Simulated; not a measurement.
{"formula": "Ta2VIr", "space_group": "P4_2/mmc", "property": "orbital make-up of the electronic states", "method": {"name": "r²SCAN, with Löwdin's projections of the states", "program": "our DFT code", "known_error": "In our tests on 61 crystals, our DFT code and VASP agreed within 0.05 eV on a centre and 1 point on a share nine times in ten, but another choice of orbitals often changes a share by 10 to 60% of itself, and typically moves a centre by 0.1 eV, or by 0.3 for an early metal's d and 0.7 for a metal's p."}, "notes": ["Our DFT code projects the states on free atoms' orbitals, made orthogonal by Löwdin's method, and our own script averages over energy, so counts and shares are approximate.", "A shell's centre is the mean energy of the middle 80% of its filled states, over all its element's atoms, and its marks are the means around their 10% and 90% points. Its count includes its share of the bonds, so a formally empty shell has one too.", "Energies are from the Fermi level, and states are counted down to −12 eV, or −17 for Ta 5d and V 3d. A shell may have gaps between its marks, so its centre is a mean and needn't be a level. Weight in a distant band can pull a mark far out, and the centre too.", "Densities of states are of both spins, and are converged to about 5%, except beside narrow peaks and in dips. Those at the Fermi level are averaged over about 0.1 eV, so beside a steep edge they take in its tail.", "The rest of the states lies in shells that aren't named, such as most elements' outer s, or in no orbital, as between the atoms. Most metals' empty p shells aren't projected on, so their neighbours' counts and shares take in part of that weight.", "These states are calculated without spin–orbit coupling, which would split Ir 5d and Ta 5d."], "structure": {"cell": {"a": 5.068, "c": 4.967}, "sites": [["Ta", "4j", 0.2509, 0, 0], ["V", "2f", 0.5, 0.5, 0.25], ["Ir", "2c", 0, 0.5, 0]], "relaxed_in": "r²SCAN", "starting_structure": "a calculated one from the Open Quantum Materials Database"}, "values": {"filled_shells": {"Ta 5d": {"electrons_per_atom": 4.1, "centre_eV": -2.71, "lower_mark_eV": -5.3, "upper_mark_eV": -0.8}, "V 3d": {"electrons_per_atom": 3.8, "centre_eV": -1.73, "lower_mark_eV": -4.3, "upper_mark_eV": -0.5}, "Ir 5d": {"electrons_per_atom": 7.8, "centre_eV": -3.8, "lower_mark_eV": -5.2, "upper_mark_eV": -1.8}}, "states_at_the_fermi_level_per_eV_per_atom": 0.45, "mean_states_per_eV_per_atom_in_ranges_from_the_fermi_level": {"−1.5 to 0 eV": 0.86, "−0.3 to 0 eV": 0.41, "0 to 0.3 eV": 0.75, "0 to 1.5 eV": 0.95}, "shares_at_the_fermi_level_percent": {"V 3d": 39, "Ta 5d": 37, "Ir 5d": 13, "the rest": 11}, "states_at_the_fermi_level_per_eV_per_atom_of_its_element": {"Ta 5d": 0.33, "V 3d": 0.71, "Ir 5d": 0.23}}, "ground_state": {"method": "r²SCAN", "program": "our DFT code", "energy_above_hull_meV_per_atom": 78, "magnetic_order": "none"}, "notes_on_the_results": {"notes": ["Within 1.5 eV of the Fermi level the density of states, per eV and atom and averaged over about 0.1 eV, is highest (1.44) at the lower end of that range. Within 1.5 eV of the Fermi level it is lowest (0.39) at −0.15 eV."]}, "run_times": {"this_property": ["Our DFT code, r²SCAN single point with density of states (8 atoms, 7×7×7 k-mesh, 13×13×13 k-mesh for the density of states): 38 s on 4 vCPUs (Intel Xeon)."]}}